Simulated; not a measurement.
{"material": "amorphous Ti₀.₈Zr₀.₂O₂ on GaN", "family": "amorphous insulators on GaN and silicon carbide", "design": {"channel": "GaN", "host": "Ti", "guest": "Zr", "share": 0.2, "nitrogen": 0}, "what": "one periodic stack of amorphous Ti₀.₈Zr₀.₂O₂ and GaN(0001), with two interfaces", "formula": "Ga120Ti28Zr7H18N120O79", "method": "Quenched from the melt with the learned potential PET-MAD, and partly relaxed in r²SCAN with the channel's inner planes held. The barriers use this stack's line-up, HSE06 edges for the channel, and dielectric-dependent PBE0 edges for the vibrating glass. The channel is two mirrored halves, whose backs are capped with hydrogen and face each other across a gap.", "check_against_measurements": {"summary": "Barriers for holes were compared with 18 photoemission values from three groups, mostly of simple oxides on GaN. A change of insulator within one group's values was 0.63 eV off, against 1.03 eV for predicting no change, but among the metal oxides alone it was hardly better than predicting no change. Barriers for electrons failed the same check (1.6 eV off, no better than no change), and oxynitrides, the interface's own dipole and the other properties are unchecked.", "properties": {"barrier for holes": {"bar": "missed, with an error in a change of 0.63 eV, where 0.5 was allowed and predicting no change gives 1.03", "least_change_taken_as_resolved": "0.65 eV"}}, "failed": {"barrier for electrons": "an error in a change of 1.63 eV, against a bar of 0.50 and 1.60 for predicting no change"}}, "known_limit": "Against 12 measured cases on GaN and SiC, ten of this method's conduction edges were within about 0.8 eV, as often high as low. MgO's was about 3 eV too low, and that of an oxide of Al and Ti 1.5 eV too high. So a change in the barrier for electrons between insulators was no better than predicting none.", "caveats": ["By our own rule, a cell is partly crystallised if its cations' strongest Bragg peak is over half a perfect crystal's. Glassy ones have 0.15 to 0.4 of it, and some lie between.", "The hybrid's gaps of these glasses can miss those of real films by about 2 eV either way. Silica's is 9.9 eV against a measured 8.9 (Afanas'ev and Stesmans, 2000), and MgO's barriers on GaN are 2.3 eV for holes and 0.1 for electrons, against a measured 1.2 and 2.8 (Supardan and colleagues, 2019)."], "against_photoemission": "This very pair wasn't compared. In the check's TiO₂ on GaN, the insulator's conduction edge over the channel's valence edge is 0.53 eV above one group's measured value, and the barrier for holes is 0.34 eV above one group's measured value. This design may miss by another amount.", "quench_ps": 13.8, "partly_crystallised": false, "strongest_bragg_peak_of_the_cations": 0.212, "barriers_ev": {"electrons": 1.064, "holes": 0.561}, "r2scan_gap_at_one_k_point_ev": 1.938, "largest_force_left_ev_angstrom": 0.643, "structure_from_learned_potential": {"lattice_angstrom": [[9.567, 5.524, 0.0], [-9.567, 5.524, 0.0], [0.0, 0.0, 46.203]], "sites_fractional": [["Ga", 0.9859, 0.4912, 0.6086], ["Ga", 0.1596, 0.8303, 0.6062], ["Ga", 0.9954, 0.9964, 0.6082], ["Ga", 0.1633, 0.3349, 0.6084], ["Ga", 0.3242, 0.6628, 0.6087], ["Ga", 0.3331, 0.1672, 0.607], ["Ga", 0.4986, 0.499, 0.6074], ["Ga", 0.663, 0.8323, 0.6075], ["Ga", 0.4975, 0.9941, 0.605], ["Ga", 0.6599, 0.3277, 0.6055], ["Ga", 0.8339, 0.6651, 0.6065], ["Ga", 0.8279, 0.1646, 0.6077], ["N", 0.1551, 0.6607, 0.594], ["N", 0.3299, 0.9982, 0.5933], ["N", 0.1642, 0.1663, 0.5954], ["N", 0.3323, 0.5, 0.5941], ["N", 0.4928, 0.8248, 0.5931], ["N", 0.4955, 0.332, 0.5924], ["N", 0.6662, 0.6665, 0.5945], ["N", 0.831, 0.9997, 0.5938], ["N", 0.662, 0.1619, 0.5923], ["N", 0.826, 0.4947, 0.5926], ["N", 0.9974, 0.8347, 0.5923], ["N", 0.9943, 0.3295, 0.5935], ["Ga", 0.165, 0.6655, 0.5516], ["Ga", 0.3329, 1.0, 0.551], ["Ga", 0.1661, 0.1667, 0.5519], ["Ga", 0.3333, 0.5002, 0.5517], ["Ga", 0.4988, 0.8314, 0.551], ["Ga", 0.4995, 0.3333, 0.5507], ["Ga", 0.6668, 0.6667, 0.5515], ["Ga", 0.8333, 0.0003, 0.5515], ["Ga", 0.6667, 0.1662, 0.5506], ["Ga", 0.8333, 0.4995, 0.5509], ["Ga", 0.9999, 0.8339, 0.5507], ["Ga", 0.9992, 0.3329, 0.5514], ["N", 0.0, 0.5, 0.5372], ["N", 0.1667, 0.8333, 0.5372], ["N", 0.0, 0.0, 0.5372], ["N", 0.1667, 0.3333, 0.5372], ["N", 0.3333, 0.6667, 0.5372], ["N", 0.3333, 0.1667, 0.5372], ["N", 0.5, 0.5, 0.5372], ["N", 0.6667, 0.8333, 0.5372], ["N", 0.5, 0.0, 0.5372], ["N", 0.6667, 0.3333, 0.5372], ["N", 0.8333, 0.6667, 0.5372], ["N", 0.8333, 0.1667, 0.5372], ["Ga", 0.0, 0.5, 0.4948], ["Ga", 0.1667, 0.8333, 0.4948], ["Ga", 0.0, 0.0, 0.4948], ["Ga", 0.1667, 0.3333, 0.4948], ["Ga", 0.3333, 0.6667, 0.4948], ["Ga", 0.3333, 0.1667, 0.4948], ["Ga", 0.5, 0.5, 0.4948], ["Ga", 0.6667, 0.8333, 0.4948], ["Ga", 0.5, 0.0, 0.4948], ["Ga", 0.6667, 0.3333, 0.4948], ["Ga", 0.8333, 0.6667, 0.4948], ["Ga", 0.8333, 0.1667, 0.4948], ["N", 0.1667, 0.6667, 0.481], ["N", 0.3333, 1.0, 0.481], ["N", 0.1667, 0.1667, 0.481], ["N", 0.3333, 0.5, 0.481], ["N", 0.5, 0.8333, 0.481], ["N", 0.5, 0.3333, 0.481], ["N", 0.6667, 0.6667, 0.481], ["N", 0.8333, 1.0, 0.481], ["N", 0.6667, 0.1667, 0.481], ["N", 0.8333, 0.5, 0.481], ["N", 0.0, 0.8333, 0.481], ["N", 1.0, 0.3333, 0.481], ["Ga", 0.1667, 0.6667, 0.4386], ["Ga", 0.3333, 1.0, 0.4386], ["Ga", 0.1667, 0.1667, 0.4386], ["Ga", 0.3333, 0.5, 0.4386], ["Ga", 0.5, 0.8333, 0.4386], ["Ga", 0.5, 0.3333, 0.4386], ["Ga", 0.6667, 0.6667, 0.4386], ["Ga", 0.8333, 1.0, 0.4386], ["Ga", 0.6667, 0.1667, 0.4386], ["Ga", 0.8333, 0.5, 0.4386], ["Ga", 0.0, 0.8333, 0.4386], ["Ga", 1.0, 0.3333, 0.4386], ["N", 0.0, 0.5, 0.4248], ["N", 0.1667, 0.8333, 0.4248], ["N", 0.0, 0.0, 0.4248], ["N", 0.1667, 0.3333, 0.4248], ["N", 0.3333, 0.6667, 0.4248], ["N", 0.3333, 0.1667, 0.4248], ["N", 0.5, 0.5, 0.4248], ["N", 0.6667, 0.8333, 0.4248], ["N", 0.5, 0.0, 0.4248], ["N", 0.6667, 0.3333, 0.4248], ["N", 0.8333, 0.6667, 0.4248], ["N", 0.8333, 0.1667, 0.4248], ["Ga", 0.0, 0.5, 0.3824], ["Ga", 0.1667, 0.8333, 0.3824], ["Ga", 0.0, 0.0, 0.3824], ["Ga", 0.1667, 0.3333, 0.3824], ["Ga", 0.3333, 0.6667, 0.3824], ["Ga", 0.3333, 0.1667, 0.3824], ["Ga", 0.5, 0.5, 0.3824], ["Ga", 0.6667, 0.8333, 0.3824], ["Ga", 0.5, 0.0, 0.3824], ["Ga", 0.6667, 0.3333, 0.3824], ["Ga", 0.8333, 0.6667, 0.3824], ["Ga", 0.8333, 0.1667, 0.3824], ["N", 0.1667, 0.6667, 0.3686], ["N", 0.3333, 1.0, 0.3686], ["N", 0.1667, 0.1667, 0.3686], ["N", 0.3333, 0.5, 0.3686], ["N", 0.5, 0.8333, 0.3686], ["N", 0.5, 0.3333, 0.3686], ["N", 0.6667, 0.6667, 0.3686], ["N", 0.8333, 1.0, 0.3686], ["N", 0.6667, 0.1667, 0.3686], ["N", 0.8333, 0.5, 0.3686], ["N", 0.0, 0.8333, 0.3686], ["N", 1.0, 0.3333, 0.3686], ["H", 0.3333, 1.0, 0.3465], ["H", 0.1667, 0.1667, 0.3465], ["H", 0.3333, 0.5, 0.3465], ["H", 0.5, 0.8333, 0.3465], ["H", 0.6667, 0.6667, 0.3465], ["H", 0.6667, 0.1667, 0.3465], ["H", 0.8333, 0.5, 0.3465], ["H", 0.0, 0.8333, 0.3465], ["H", 1.0, 0.3333, 0.3465], ["Ga", 0.0048, 0.4999, 0.9989], ["Ga", 0.1704, 0.8357, 0.0064], ["Ga", 0.0026, 0.0084, 0.9975], ["Ga", 0.1679, 0.3367, 0.9993], ["Ga", 0.3395, 0.67, 0.0021], ["Ga", 0.3426, 0.1766, 0.9991], ["Ga", 0.5009, 0.5047, 0.9986], ["Ga", 0.6684, 0.8394, 0.9997], ["Ga", 0.5037, 0.0022, 0.0002], ["Ga", 0.6692, 0.3369, 0.998], ["Ga", 0.8337, 0.6668, 0.0068], ["Ga", 0.8323, 0.1687, 0.0018], ["N", 0.1686, 0.6684, 0.0142], ["N", 0.3355, 0.004, 0.0133], ["N", 0.1723, 0.1694, 0.013], ["N", 0.3346, 0.5003, 0.0144], ["N", 0.5025, 0.8374, 0.0154], ["N", 0.5079, 0.3439, 0.0138], ["N", 0.6695, 0.6715, 0.0138], ["N", 0.8362, 0.0018, 0.0142], ["N", 0.6654, 0.1715, 0.0146], ["N", 0.8386, 0.5024, 0.0136], ["N", 0.0021, 0.8374, 0.0125], ["N", 0.001, 0.3351, 0.0146], ["Ga", 0.1667, 0.6649, 0.0569], ["Ga", 0.336, 0.0029, 0.0565], ["Ga", 0.1678, 0.1676, 0.0553], ["Ga", 0.3333, 0.4988, 0.0562], ["Ga", 0.5007, 0.8343, 0.0567], ["Ga", 0.5017, 0.3354, 0.0557], ["Ga", 0.6646, 0.667, 0.0567], ["Ga", 0.8336, 0.0001, 0.056], ["Ga", 0.6666, 0.1676, 0.0562], ["Ga", 0.8335, 0.4976, 0.0564], ["Ga", 0.0003, 0.8358, 0.0572], ["Ga", 0.0005, 0.3332, 0.0562], ["N", 0.0, 0.5, 0.0701], ["N", 0.1667, 0.8333, 0.0701], ["N", 0.0, 0.0, 0.0701], ["N", 0.1667, 0.3333, 0.0701], ["N", 0.3333, 0.6667, 0.0701], ["N", 0.3333, 0.1667, 0.0701], ["N", 0.5, 0.5, 0.0701], ["N", 0.6667, 0.8333, 0.0701], ["N", 0.5, 0.0, 0.0701], ["N", 0.6667, 0.3333, 0.0701], ["N", 0.8333, 0.6667, 0.0701], ["N", 0.8333, 0.1667, 0.0701], ["Ga", 0.0, 0.5, 0.1124], ["Ga", 0.1667, 0.8333, 0.1124], ["Ga", 0.0, 0.0, 0.1124], ["Ga", 0.1667, 0.3333, 0.1124], ["Ga", 0.3333, 0.6667, 0.1124], ["Ga", 0.3333, 0.1667, 0.1124], ["Ga", 0.5, 0.5, 0.1124], ["Ga", 0.6667, 0.8333, 0.1124], ["Ga", 0.5, 0.0, 0.1124], ["Ga", 0.6667, 0.3333, 0.1124], ["Ga", 0.8333, 0.6667, 0.1124], ["Ga", 0.8333, 0.1667, 0.1124], ["N", 0.1667, 0.6667, 0.1263], ["N", 0.3333, 1.0, 0.1263], ["N", 0.1667, 0.1667, 0.1263], ["N", 0.3333, 0.5, 0.1263], ["N", 0.5, 0.8333, 0.1263], ["N", 0.5, 0.3333, 0.1263], ["N", 0.6667, 0.6667, 0.1263], ["N", 0.8333, 1.0, 0.1263], ["N", 0.6667, 0.1667, 0.1263], ["N", 0.8333, 0.5, 0.1263], ["N", 0.0, 0.8333, 0.1263], ["N", 1.0, 0.3333, 0.1263], ["Ga", 0.1667, 0.6667, 0.1686], ["Ga", 0.3333, 1.0, 0.1686], ["Ga", 0.1667, 0.1667, 0.1686], ["Ga", 0.3333, 0.5, 0.1686], ["Ga", 0.5, 0.8333, 0.1686], ["Ga", 0.5, 0.3333, 0.1686], ["Ga", 0.6667, 0.6667, 0.1686], ["Ga", 0.8333, 1.0, 0.1686], ["Ga", 0.6667, 0.1667, 0.1686], ["Ga", 0.8333, 0.5, 0.1686], ["Ga", 0.0, 0.8333, 0.1686], ["Ga", 1.0, 0.3333, 0.1686], ["N", 0.0, 0.5, 0.1825], ["N", 0.1667, 0.8333, 0.1825], ["N", 0.0, 0.0, 0.1825], ["N", 0.1667, 0.3333, 0.1825], ["N", 0.3333, 0.6667, 0.1825], ["N", 0.3333, 0.1667, 0.1825], ["N", 0.5, 0.5, 0.1825], ["N", 0.6667, 0.8333, 0.1825], ["N", 0.5, 0.0, 0.1825], ["N", 0.6667, 0.3333, 0.1825], ["N", 0.8333, 0.6667, 0.1825], ["N", 0.8333, 0.1667, 0.1825], ["Ga", 0.0, 0.5, 0.2248], ["Ga", 0.1667, 0.8333, 0.2248], ["Ga", 0.0, 0.0, 0.2248], ["Ga", 0.1667, 0.3333, 0.2248], ["Ga", 0.3333, 0.6667, 0.2248], ["Ga", 0.3333, 0.1667, 0.2248], ["Ga", 0.5, 0.5, 0.2248], ["Ga", 0.6667, 0.8333, 0.2248], ["Ga", 0.5, 0.0, 0.2248], ["Ga", 0.6667, 0.3333, 0.2248], ["Ga", 0.8333, 0.6667, 0.2248], ["Ga", 0.8333, 0.1667, 0.2248], ["N", 0.1667, 0.6667, 0.2387], ["N", 0.3333, 1.0, 0.2387], ["N", 0.1667, 0.1667, 0.2387], ["N", 0.3333, 0.5, 0.2387], ["N", 0.5, 0.8333, 0.2387], ["N", 0.5, 0.3333, 0.2387], ["N", 0.6667, 0.6667, 0.2387], ["N", 0.8333, 1.0, 0.2387], ["N", 0.6667, 0.1667, 0.2387], ["N", 0.8333, 0.5, 0.2387], ["N", 0.0, 0.8333, 0.2387], ["N", 1.0, 0.3333, 0.2387], ["H", 0.3333, 1.0, 0.2608], ["H", 0.1667, 0.1667, 0.2608], ["H", 0.3333, 0.5, 0.2608], ["H", 0.5, 0.8333, 0.2608], ["H", 0.6667, 0.6667, 0.2608], ["H", 0.6667, 0.1667, 0.2608], ["H", 0.8333, 0.5, 0.2608], ["H", 0.0, 0.8333, 0.2608], ["H", 1.0, 0.3333, 0.2608], ["O", 0.6403, 0.2735, 0.797], ["Zr", 0.3427, 0.2478, 0.8807], ["Ti", 0.7849, 0.3014, 0.6722], ["O", 0.1855, 0.2196, 0.9031], ["Ti", 0.0947, 0.3664, 0.7717], ["O", 0.1742, 0.5486, 0.7621], ["O", 0.4059, 0.2063, 0.962], ["O", 0.1711, 0.499, 0.7051], ["O", 0.8993, 0.5375, 0.7367], ["O", 0.2133, 0.7784, 0.9273], ["O", 0.5146, 0.0051, 0.9608], ["O", 0.3264, 0.4107, 0.7502], ["O", 0.6543, 0.1639, 0.7426], ["O", 0.3885, 0.0261, 0.7525], ["O", 0.369, 0.1692, 0.6481], ["O", 0.8749, 0.3005, 0.704], ["Zr", 0.274, 0.9139, 0.8933], ["O", 0.0496, 0.2318, 0.7445], ["Ti", 0.9982, 0.5762, 0.8754], ["O", 0.4335, 0.9517, 0.8702], ["Zr", 0.8403, 0.1513, 0.738], ["O", 0.1567, 0.3624, 0.6471], ["O", 0.6143, 0.6306, 0.7271], ["Ti", 0.6601, 0.0363, 0.9387], ["Ti", 0.7993, 0.428, 0.7708], ["O", 0.4106, 0.3239, 0.7003], ["O", 0.5299, 0.7709, 0.8543], ["Ti", 0.7473, 0.5564, 0.7189], ["Ti", 0.5048, 0.519, 0.7595], ["O", 0.0019, 0.0174, 0.9587], ["O", 0.9927, 0.8451, 0.8223], ["Ti", 0.9758, 0.8689, 0.8603], ["O", 0.7484, 0.0875, 0.7837], ["O", 0.9127, 0.338, 0.7684], ["Zr", 0.8668, 0.3561, 0.9295], ["O", 0.6957, 0.3573, 0.9587], ["Ti", 0.2498, 0.2709, 0.7202], ["O", 0.6418, 0.8431, 0.961], ["Ti", 0.5043, 0.6826, 0.9392], ["O", 0.0665, 0.6503, 0.6887], ["Ti", 0.9931, 0.0228, 0.6845], ["O", 0.176, 0.8655, 0.6466], ["O", 0.0741, 0.8549, 0.7624], ["O", 0.0569, 0.4957, 0.9064], ["Ti", 0.6108, 0.8042, 0.7346], ["O", 0.3458, 0.6689, 0.9631], ["Ti", 0.3297, 0.4611, 0.8216], ["O", 0.8101, 0.4706, 0.9029], ["Ti", 0.5277, 0.2462, 0.9329], ["O", 0.7892, 0.1579, 0.6476], ["O", 0.6875, 0.416, 0.6929], ["Ti", 0.097, 0.5919, 0.7241], ["O", 0.8876, 0.5692, 0.7943], ["O", 0.4933, 0.6783, 0.7668], ["O", 0.464, 0.9211, 0.8055], ["O", 0.5293, 0.3775, 0.9053], ["Ti", 0.2139, 0.9561, 0.7354], ["O", 0.3413, 0.4091, 0.8571], ["O", 0.8446, 0.9152, 0.8694], ["O", 0.0188, 0.5023, 0.9597], ["Zr", 0.3703, 0.8008, 0.8411], ["Ti", 0.659, 0.8187, 0.881], ["O", 0.6118, 0.8933, 0.9109], ["Ti", 0.3461, 0.9975, 0.6607], ["O", 0.649, 0.315, 0.6451], ["O", 0.6181, 0.124, 0.6885], ["O", 0.2236, 0.124, 0.74], ["O", 0.5175, 0.9016, 0.7528], ["Ti", 0.9999, 0.7577, 0.6733], ["O", 0.8937, 0.6683, 0.6433], ["Zr", 0.3393, 0.7478, 0.7745], ["O", 0.1528, 0.9859, 0.8745], ["Ti", 0.0385, 0.757, 0.7952], ["O", 0.9027, 0.209, 0.9134], ["O", 0.6538, 0.4718, 0.8504], ["O", 0.9504, 0.4727, 0.8477], ["O", 0.1511, 0.333, 0.9604], ["O", 0.9807, 0.9713, 0.6478], ["Ti", 0.6986, 0.5335, 0.887], ["O", 0.3806, 0.1154, 0.9084], ["O", 0.8145, 0.1624, 0.9626], ["O", 0.5528, 0.877, 0.7029], ["Ti", 0.6725, 0.9883, 0.6704], ["O", 0.5132, 0.5514, 0.9601], ["Ti", 0.5543, 0.3479, 0.8211], ["O", 0.0822, 0.9286, 0.6994], ["O", 0.9547, 0.4416, 0.6488], ["O", 0.4186, 0.2157, 0.8405], ["O", 0.1998, 0.7623, 0.8037], ["O", 0.1838, 0.7336, 0.8659], ["Zr", 0.0469, 0.1809, 0.9331], ["O", 0.3552, 0.6225, 0.9128], ["O", 0.3413, 0.9828, 0.6996], ["O", 0.1228, 0.1966, 0.6905], ["Ti", 0.5186, 0.3495, 0.6675], ["O", 0.2288, 0.764, 0.7374], ["O", 0.6526, 0.1813, 0.9195], ["Ti", 0.5068, 0.0172, 0.7208], ["O", 0.3335, 0.6256, 0.8145], ["O", 0.8491, 0.71, 0.6983], ["Ti", 0.2052, 0.6134, 0.9316], ["O", 0.4788, 0.9685, 0.6451], ["O", 0.5107, 0.4781, 0.647], ["Ti", 0.1393, 0.4951, 0.6651], ["O", 0.9009, 0.6942, 0.8761], ["O", 0.6619, 0.8589, 0.6466], ["O", 0.6423, 0.6624, 0.9007], ["O", 0.654, 0.4643, 0.7568], ["O", 0.7733, 0.9346, 0.7449], ["O", 0.8302, 0.0319, 0.6948], ["Ti", 0.5912, 0.0774, 0.7816], ["O", 0.4782, 0.4493, 0.8013], ["O", 0.2744, 0.6439, 0.6471], ["O", 0.1624, 0.3392, 0.8054]]}, "structure_after_r2scan": {"lattice_angstrom": [[9.567, 5.524, 0.0], [-9.567, 5.524, 0.0], [0.0, 0.0, 46.203]], "sites_fractional": [["Ga", 0.9891, 0.4881, 0.6083], ["Ga", 0.1617, 0.8271, 0.6052], ["Ga", 0.9986, 0.9982, 0.6055], ["Ga", 0.1647, 0.332, 0.6079], ["Ga", 0.3269, 0.6608, 0.6084], ["Ga", 0.3339, 0.1637, 0.6073], ["Ga", 0.5004, 0.495, 0.6082], ["Ga", 0.6647, 0.831, 0.6068], ["Ga", 0.4952, 0.9933, 0.6063], ["Ga", 0.6625, 0.3249, 0.6057], ["Ga", 0.8356, 0.6648, 0.6078], ["Ga", 0.8299, 0.1614, 0.6071], ["N", 0.1574, 0.657, 0.5936], ["N", 0.3296, 0.9964, 0.5926], ["N", 0.1689, 0.1671, 0.594], ["N", 0.3353, 0.498, 0.5942], ["N", 0.4943, 0.8258, 0.5935], ["N", 0.4977, 0.3289, 0.5928], ["N", 0.6669, 0.6636, 0.5947], ["N", 0.8312, 0.9974, 0.5927], ["N", 0.6625, 0.1584, 0.5926], ["N", 0.8286, 0.4946, 0.5935], ["N", 0.998, 0.8317, 0.5923], ["N", 0.9958, 0.3272, 0.5931], ["Ga", 0.1652, 0.6647, 0.5514], ["Ga", 0.3331, 0.0001, 0.5508], ["Ga", 0.1677, 0.1676, 0.5515], ["Ga", 0.3339, 0.5, 0.5518], ["Ga", 0.4988, 0.832, 0.5514], ["Ga", 0.4994, 0.3329, 0.551], ["Ga", 0.6668, 0.6661, 0.5518], ["Ga", 0.8329, 0.0002, 0.5509], ["Ga", 0.6663, 0.1654, 0.5508], ["Ga", 0.8334, 0.4996, 0.5513], ["Ga", 0.9996, 0.833, 0.5507], ["Ga", 0.9994, 0.3327, 0.5513], ["N", 0.0, 0.5, 0.5372], ["N", 0.1667, 0.8333, 0.5372], ["N", 0.0, 0.0, 0.5372], ["N", 0.1667, 0.3333, 0.5372], ["N", 0.3333, 0.6667, 0.5372], ["N", 0.3333, 0.1667, 0.5372], ["N", 0.5, 0.5, 0.5372], ["N", 0.6667, 0.8333, 0.5372], ["N", 0.5, 0.0, 0.5372], ["N", 0.6667, 0.3333, 0.5372], ["N", 0.8333, 0.6667, 0.5372], ["N", 0.8333, 0.1667, 0.5372], ["Ga", 0.0, 0.5, 0.4948], ["Ga", 0.1667, 0.8333, 0.4948], ["Ga", 0.0, 0.0, 0.4948], ["Ga", 0.1667, 0.3333, 0.4948], ["Ga", 0.3333, 0.6667, 0.4948], ["Ga", 0.3333, 0.1667, 0.4948], ["Ga", 0.5, 0.5, 0.4948], ["Ga", 0.6667, 0.8333, 0.4948], ["Ga", 0.5, 0.0, 0.4948], ["Ga", 0.6667, 0.3333, 0.4948], ["Ga", 0.8333, 0.6667, 0.4948], ["Ga", 0.8333, 0.1667, 0.4948], ["N", 0.1667, 0.6667, 0.481], ["N", 0.3333, 1.0, 0.481], ["N", 0.1667, 0.1667, 0.481], ["N", 0.3333, 0.5, 0.481], ["N", 0.5, 0.8333, 0.481], ["N", 0.5, 0.3333, 0.481], ["N", 0.6667, 0.6667, 0.481], ["N", 0.8333, 1.0, 0.481], ["N", 0.6667, 0.1667, 0.481], ["N", 0.8333, 0.5, 0.481], ["N", 0.0, 0.8333, 0.481], ["N", 1.0, 0.3333, 0.481], ["Ga", 0.1667, 0.6667, 0.4386], ["Ga", 0.3333, 1.0, 0.4386], ["Ga", 0.1667, 0.1667, 0.4386], ["Ga", 0.3333, 0.5, 0.4386], ["Ga", 0.5, 0.8333, 0.4386], ["Ga", 0.5, 0.3333, 0.4386], ["Ga", 0.6667, 0.6667, 0.4386], ["Ga", 0.8333, 1.0, 0.4386], ["Ga", 0.6667, 0.1667, 0.4386], ["Ga", 0.8333, 0.5, 0.4386], ["Ga", 0.0, 0.8333, 0.4386], ["Ga", 1.0, 0.3333, 0.4386], ["N", 0.0, 0.5, 0.4248], ["N", 0.1667, 0.8333, 0.4248], ["N", 0.0, 0.0, 0.4248], ["N", 0.1667, 0.3333, 0.4248], ["N", 0.3333, 0.6667, 0.4248], ["N", 0.3333, 0.1667, 0.4248], ["N", 0.5, 0.5, 0.4248], ["N", 0.6667, 0.8333, 0.4248], ["N", 0.5, 0.0, 0.4248], ["N", 0.6667, 0.3333, 0.4248], ["N", 0.8333, 0.6667, 0.4248], ["N", 0.8333, 0.1667, 0.4248], ["Ga", 0.0, 0.5, 0.3824], ["Ga", 0.1667, 0.8333, 0.3824], ["Ga", 0.0, 0.0, 0.3824], ["Ga", 0.1667, 0.3333, 0.3824], ["Ga", 0.3333, 0.6667, 0.3824], ["Ga", 0.3333, 0.1667, 0.3824], ["Ga", 0.5, 0.5, 0.3824], ["Ga", 0.6667, 0.8333, 0.3824], ["Ga", 0.5, 0.0, 0.3824], ["Ga", 0.6667, 0.3333, 0.3824], ["Ga", 0.8333, 0.6667, 0.3824], ["Ga", 0.8333, 0.1667, 0.3824], ["N", 0.1667, 0.6667, 0.3686], ["N", 0.3333, 1.0, 0.3686], ["N", 0.1667, 0.1667, 0.3686], ["N", 0.3333, 0.5, 0.3686], ["N", 0.5, 0.8333, 0.3686], ["N", 0.5, 0.3333, 0.3686], ["N", 0.6667, 0.6667, 0.3686], ["N", 0.8333, 1.0, 0.3686], ["N", 0.6667, 0.1667, 0.3686], ["N", 0.8333, 0.5, 0.3686], ["N", 0.0, 0.8333, 0.3686], ["N", 1.0, 0.3333, 0.3686], ["H", 0.3333, 1.0, 0.3465], ["H", 0.1667, 0.1667, 0.3465], ["H", 0.3333, 0.5, 0.3465], ["H", 0.5, 0.8333, 0.3465], ["H", 0.6667, 0.6667, 0.3465], ["H", 0.6667, 0.1667, 0.3465], ["H", 0.8333, 0.5, 0.3465], ["H", 0.0, 0.8333, 0.3465], ["H", 1.0, 0.3333, 0.3465], ["Ga", 0.0011, 0.5005, 0.0001], ["Ga", 0.1709, 0.8377, 0.0063], ["Ga", 0.0055, 0.0137, 0.998], ["Ga", 0.1691, 0.3415, 0.9983], ["Ga", 0.3385, 0.6724, 0.0024], ["Ga", 0.3399, 0.1754, 0.9989], ["Ga", 0.502, 0.5083, 0.9986], ["Ga", 0.6697, 0.8441, 0.0001], ["Ga", 0.5047, 0.0046, 0.9979], ["Ga", 0.6659, 0.3364, 0.9986], ["Ga", 0.8334, 0.6695, 0.0067], ["Ga", 0.8353, 0.1728, 0.0], ["N", 0.167, 0.6692, 0.0144], ["N", 0.3368, 0.0047, 0.0136], ["N", 0.1739, 0.1754, 0.0131], ["N", 0.3354, 0.5034, 0.0143], ["N", 0.5021, 0.8405, 0.015], ["N", 0.5053, 0.3442, 0.0135], ["N", 0.6701, 0.6754, 0.0141], ["N", 0.8384, 0.0068, 0.0139], ["N", 0.6673, 0.1714, 0.0139], ["N", 0.8351, 0.5036, 0.0141], ["N", 0.0027, 0.8403, 0.0125], ["N", 0.0024, 0.337, 0.0146], ["Ga", 0.1666, 0.6652, 0.057], ["Ga", 0.3368, 0.003, 0.0563], ["Ga", 0.1683, 0.169, 0.0552], ["Ga", 0.333, 0.4989, 0.056], ["Ga", 0.5006, 0.8352, 0.0564], ["Ga", 0.5012, 0.3354, 0.0555], ["Ga", 0.6645, 0.6675, 0.0567], ["Ga", 0.834, 0.0014, 0.0558], ["Ga", 0.6669, 0.167, 0.0556], ["Ga", 0.8329, 0.4978, 0.0566], ["Ga", 0.0004, 0.8361, 0.0571], ["Ga", 0.0005, 0.3327, 0.056], ["N", 0.0, 0.5, 0.0701], ["N", 0.1667, 0.8333, 0.0701], ["N", 0.0, 0.0, 0.0701], ["N", 0.1667, 0.3333, 0.0701], ["N", 0.3333, 0.6667, 0.0701], ["N", 0.3333, 0.1667, 0.0701], ["N", 0.5, 0.5, 0.0701], ["N", 0.6667, 0.8333, 0.0701], ["N", 0.5, 0.0, 0.0701], ["N", 0.6667, 0.3333, 0.0701], ["N", 0.8333, 0.6667, 0.0701], ["N", 0.8333, 0.1667, 0.0701], ["Ga", 0.0, 0.5, 0.1124], ["Ga", 0.1667, 0.8333, 0.1124], ["Ga", 0.0, 0.0, 0.1124], ["Ga", 0.1667, 0.3333, 0.1124], ["Ga", 0.3333, 0.6667, 0.1124], ["Ga", 0.3333, 0.1667, 0.1124], ["Ga", 0.5, 0.5, 0.1124], ["Ga", 0.6667, 0.8333, 0.1124], ["Ga", 0.5, 0.0, 0.1124], ["Ga", 0.6667, 0.3333, 0.1124], ["Ga", 0.8333, 0.6667, 0.1124], ["Ga", 0.8333, 0.1667, 0.1124], ["N", 0.1667, 0.6667, 0.1263], ["N", 0.3333, 1.0, 0.1263], ["N", 0.1667, 0.1667, 0.1263], ["N", 0.3333, 0.5, 0.1263], ["N", 0.5, 0.8333, 0.1263], ["N", 0.5, 0.3333, 0.1263], ["N", 0.6667, 0.6667, 0.1263], ["N", 0.8333, 1.0, 0.1263], ["N", 0.6667, 0.1667, 0.1263], ["N", 0.8333, 0.5, 0.1263], ["N", 0.0, 0.8333, 0.1263], ["N", 1.0, 0.3333, 0.1263], ["Ga", 0.1667, 0.6667, 0.1686], ["Ga", 0.3333, 1.0, 0.1686], ["Ga", 0.1667, 0.1667, 0.1686], ["Ga", 0.3333, 0.5, 0.1686], ["Ga", 0.5, 0.8333, 0.1686], ["Ga", 0.5, 0.3333, 0.1686], ["Ga", 0.6667, 0.6667, 0.1686], ["Ga", 0.8333, 1.0, 0.1686], ["Ga", 0.6667, 0.1667, 0.1686], ["Ga", 0.8333, 0.5, 0.1686], ["Ga", 0.0, 0.8333, 0.1686], ["Ga", 1.0, 0.3333, 0.1686], ["N", 0.0, 0.5, 0.1825], ["N", 0.1667, 0.8333, 0.1825], ["N", 0.0, 0.0, 0.1825], ["N", 0.1667, 0.3333, 0.1825], ["N", 0.3333, 0.6667, 0.1825], ["N", 0.3333, 0.1667, 0.1825], ["N", 0.5, 0.5, 0.1825], ["N", 0.6667, 0.8333, 0.1825], ["N", 0.5, 0.0, 0.1825], ["N", 0.6667, 0.3333, 0.1825], ["N", 0.8333, 0.6667, 0.1825], ["N", 0.8333, 0.1667, 0.1825], ["Ga", 0.0, 0.5, 0.2248], ["Ga", 0.1667, 0.8333, 0.2248], ["Ga", 0.0, 0.0, 0.2248], ["Ga", 0.1667, 0.3333, 0.2248], ["Ga", 0.3333, 0.6667, 0.2248], ["Ga", 0.3333, 0.1667, 0.2248], ["Ga", 0.5, 0.5, 0.2248], ["Ga", 0.6667, 0.8333, 0.2248], ["Ga", 0.5, 0.0, 0.2248], ["Ga", 0.6667, 0.3333, 0.2248], ["Ga", 0.8333, 0.6667, 0.2248], ["Ga", 0.8333, 0.1667, 0.2248], ["N", 0.1667, 0.6667, 0.2387], ["N", 0.3333, 1.0, 0.2387], ["N", 0.1667, 0.1667, 0.2387], ["N", 0.3333, 0.5, 0.2387], ["N", 0.5, 0.8333, 0.2387], ["N", 0.5, 0.3333, 0.2387], ["N", 0.6667, 0.6667, 0.2387], ["N", 0.8333, 1.0, 0.2387], ["N", 0.6667, 0.1667, 0.2387], ["N", 0.8333, 0.5, 0.2387], ["N", 0.0, 0.8333, 0.2387], ["N", 1.0, 0.3333, 0.2387], ["H", 0.3333, 1.0, 0.2608], ["H", 0.1667, 0.1667, 0.2608], ["H", 0.3333, 0.5, 0.2608], ["H", 0.5, 0.8333, 0.2608], ["H", 0.6667, 0.6667, 0.2608], ["H", 0.6667, 0.1667, 0.2608], ["H", 0.8333, 0.5, 0.2608], ["H", 0.0, 0.8333, 0.2608], ["H", 1.0, 0.3333, 0.2608], ["O", 0.6569, 0.2436, 0.7966], ["Zr", 0.3239, 0.1875, 0.8795], ["Ti", 0.8014, 0.2982, 0.6728], ["O", 0.1797, 0.1918, 0.9047], ["Ti", 0.1112, 0.3443, 0.7721], ["O", 0.1878, 0.5272, 0.7621], ["O", 0.3904, 0.1804, 0.9618], ["O", 0.1905, 0.4895, 0.7046], ["O", 0.9163, 0.5089, 0.7381], ["O", 0.1716, 0.6978, 0.9217], ["O", 0.5175, 0.0179, 0.9585], ["O", 0.3487, 0.3919, 0.7507], ["O", 0.6699, 0.1367, 0.7426], ["O", 0.4093, 0.0021, 0.7585], ["O", 0.3629, 0.159, 0.6484], ["O", 0.8911, 0.2869, 0.7031], ["Zr", 0.2315, 0.8417, 0.8886], ["O", 0.0692, 0.215, 0.7439], ["Ti", 0.0105, 0.5249, 0.8777], ["O", 0.4042, 0.9088, 0.8676], ["Zr", 0.8589, 0.1288, 0.7386], ["O", 0.154, 0.3564, 0.6464], ["O", 0.63, 0.6034, 0.7272], ["Ti", 0.6944, 0.0148, 0.9328], ["Ti", 0.819, 0.4026, 0.7725], ["O", 0.438, 0.2984, 0.7026], ["O", 0.5403, 0.7321, 0.8546], ["Ti", 0.7674, 0.5347, 0.721], ["Ti", 0.5266, 0.4976, 0.7609], ["O", 0.0242, 0.0386, 0.9597], ["O", 0.0025, 0.8229, 0.8189], ["Ti", 0.9898, 0.8483, 0.8569], ["O", 0.7681, 0.0589, 0.7824], ["O", 0.9283, 0.3102, 0.7693], ["Zr", 0.8374, 0.3453, 0.935], ["O", 0.6865, 0.3414, 0.9594], ["Ti", 0.2764, 0.2508, 0.7217], ["O", 0.6494, 0.8598, 0.9617], ["Ti", 0.4871, 0.681, 0.9409], ["O", 0.0806, 0.6332, 0.6892], ["Ti", 0.0306, 0.0386, 0.6815], ["O", 0.1701, 0.8416, 0.6452], ["O", 0.0912, 0.8167, 0.7616], ["O", 0.0331, 0.4059, 0.9115], ["Ti", 0.6301, 0.7804, 0.7341], ["O", 0.3387, 0.6745, 0.9632], ["Ti", 0.3372, 0.4191, 0.822], ["O", 0.8242, 0.4645, 0.9025], ["Ti", 0.4885, 0.1468, 0.9352], ["O", 0.8029, 0.1529, 0.6471], ["O", 0.7123, 0.4071, 0.6918], ["Ti", 0.1182, 0.5775, 0.7246], ["O", 0.9125, 0.5425, 0.796], ["O", 0.5173, 0.6573, 0.7676], ["O", 0.4889, 0.8848, 0.8055], ["O", 0.5136, 0.2983, 0.9033], ["Ti", 0.2507, 0.9359, 0.7398], ["O", 0.3395, 0.357, 0.8575], ["O", 0.8429, 0.8693, 0.8678], ["O", 0.0017, 0.4962, 0.9611], ["Zr", 0.3821, 0.7599, 0.8409], ["Ti", 0.6649, 0.7714, 0.8815], ["O", 0.5939, 0.8363, 0.9113], ["Ti", 0.3242, 0.983, 0.6633], ["O", 0.6492, 0.296, 0.645], ["O", 0.6375, 0.1046, 0.6884], ["O", 0.2337, 0.0918, 0.7389], ["O", 0.5362, 0.8758, 0.7519], ["Ti", 0.0051, 0.7391, 0.6748], ["O", 0.8827, 0.6738, 0.6459], ["Zr", 0.3619, 0.7219, 0.7746], ["O", 0.1691, 0.9793, 0.8682], ["Ti", 0.059, 0.7296, 0.7954], ["O", 0.8526, 0.0734, 0.9138], ["O", 0.6665, 0.4339, 0.8498], ["O", 0.9436, 0.4208, 0.8505], ["O", 0.1579, 0.3565, 0.9591], ["O", 0.0005, 0.0098, 0.6445], ["Ti", 0.664, 0.4562, 0.8881], ["O", 0.3441, 0.0335, 0.9115], ["O", 0.8401, 0.1794, 0.9603], ["O", 0.583, 0.8641, 0.7022], ["Ti", 0.71, 0.9883, 0.6714], ["O", 0.5217, 0.5627, 0.9608], ["Ti", 0.5628, 0.3098, 0.8212], ["O", 0.1065, 0.9255, 0.6901], ["O", 0.9585, 0.4402, 0.6486], ["O", 0.4277, 0.1775, 0.84], ["O", 0.2231, 0.7387, 0.8047], ["O", 0.1998, 0.6565, 0.8656], ["Zr", 0.0467, 0.1848, 0.9322], ["O", 0.3422, 0.575, 0.9163], ["O", 0.3624, 0.9732, 0.7027], ["O", 0.1644, 0.209, 0.6901], ["Ti", 0.5293, 0.3361, 0.6672], ["O", 0.2626, 0.7483, 0.7368], ["O", 0.6666, 0.1605, 0.9181], ["Ti", 0.5303, 0.9947, 0.7195], ["O", 0.3458, 0.5854, 0.8139], ["O", 0.8813, 0.6989, 0.7052], ["Ti", 0.1831, 0.5504, 0.9343], ["O", 0.4575, 0.9683, 0.6456], ["O", 0.5155, 0.4637, 0.6475], ["Ti", 0.1468, 0.4925, 0.6654], ["O", 0.9955, 0.7084, 0.8749], ["O", 0.6725, 0.8569, 0.6459], ["O", 0.6487, 0.6101, 0.8962], ["O", 0.6769, 0.446, 0.7586], ["O", 0.7936, 0.9102, 0.7431], ["O", 0.8643, 0.0311, 0.6952], ["Ti", 0.6087, 0.0473, 0.7822], ["O", 0.488, 0.4143, 0.8017], ["O", 0.2815, 0.6389, 0.6469], ["O", 0.1739, 0.3001, 0.8046]]}, "definitions": "The barrier for holes is the channel's valence edge less the insulator's, and that for electrons is the insulator's conduction edge less the channel's. By our own rule, the glass's valence edge passes over one filled level for every 20 anions, which in oxides usually puts it 0.2 to 0.7 eV under the highest, and with nitrogen can put it further. Its conduction edge passes over up to as many empty levels that are spread over fewer than ten atoms.", "run_times": ["r²SCAN and HSE06 on the channel's crystal (4 atoms): 11 s on 16 vCPUs (Intel Xeon).", "melt, quench and vibrations of the glass with PET-MAD, 6 runs (105 atoms): 916 to 2,461 s each on 4 vCPUs (AMD EPYC, Intel Xeon).", "r²SCAN relaxation of the glass in the DFT code, 6 runs (105 atoms): 199 to 940 s each on 16 vCPUs (AMD EPYC, Intel Xeon).", "levels of the glass in the DFT code, once with HSE06 and twice with dielectric-dependent PBE0, 6 runs (105 atoms): 274 to 733 s each on 16 vCPUs (AMD EPYC, Intel Xeon).", "melt and quench of the insulator on the channel with PET-MAD, 10 runs (282 atoms): 543 to 1,715 s each on 16 vCPUs (AMD EPYC, Intel Xeon).", "r²SCAN relaxation of the stack in the DFT code, 10 runs (372 atoms): 385 to 1,401 s each on 16 vCPUs (Intel Xeon)."]}